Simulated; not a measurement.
{"formula": "Tl2Cu3(AsF6)F6", "space_group": "R-3m", "property": "orbital make-up of the electronic states", "method": {"name": "r²SCAN+U+rVV10 (U = 3 eV on Cu), with Löwdin's projections of the states", "program": "our DFT code", "known_error": "In our tests on eleven compounds of Cr to Ni, VASP's U, which acts on other orbitals than our DFT code's, gave the d states 1 to 9 points more of the valence edge, in one made the lowest empty state another band's, and moved the d states' centre up by up to 0.4 eV and the anion's p down by up to 0.6 in the five where those were compared, while another choice of orbitals often changes a share by 10 to 60% of itself."}, "notes": ["Our DFT code projects the states on free atoms' orbitals, made orthogonal by Löwdin's method, and our own script averages over energy, so counts and shares are approximate.", "A shell's centre is the mean energy of the middle 80% of its filled states, over all its element's atoms, and its marks are the means around their 10% and 90% points. Its count includes its share of the bonds, so a formally empty shell has one too.", "Energies are from the Fermi level, and states are counted down to −12 eV, or −17 for Tl 6s and As 4s. A shell may have gaps between its marks, so its centre is a mean and needn't be a level. Weight in a distant band can pull a mark far out, and the centre too.", "The U lowers the filled states of the shell that it acts on and raises the empty ones, so these figures depend on its size.", "Densities of states are of both spins, and are converged to about 5%, except beside narrow peaks and in dips. Those at the Fermi level are averaged over about 0.1 eV, so beside a steep edge they take in its tail.", "The rest of the states lies in shells that aren't named, such as most elements' outer s, or in no orbital, as between the atoms. Most metals' empty p shells aren't projected on, so their neighbours' counts and shares take in part of that weight.", "These states are calculated without spin–orbit coupling, which would split Tl 6p.", "The remaining notes are on the crystal's structure and ground state.", "r²SCAN+U+rVV10 can choose the wrong magnetic order, or give one to a crystal that really has none."], "caution": "Some of these results are doubtful; see the notes after them.", "structure": {"cell": {"a": 6.865, "c": 20.522}, "sites": [["Tl", "6c", 0, 0, 0.4068], ["Cu", "9d", 0.5, 0, 0.5], ["As", "3a", 0, 0, 0], ["F", "18h", 0.1199, 0.8801, 0.9513], ["F", "18h", 0.1378, 0.8622, 0.1975]], "relaxed_in": "r²SCAN+U+rVV10 (U = 3 eV on Cu)", "starting_structure": "a calculated one from the Alexandria database"}, "values": {"filled_shells": {"Tl 6s": {"electrons_per_atom": 1.9, "centre_eV": -5.14, "lower_mark_eV": -7.7, "upper_mark_eV": -3.6}, "Tl 6p": {"electrons_per_atom": 0.4, "centre_eV": -5.91, "lower_mark_eV": -8.0, "upper_mark_eV": -3.1}, "Cu 3d": {"electrons_per_atom": 9.3, "centre_eV": -3.98, "lower_mark_eV": -6.8, "upper_mark_eV": -2.8}, "As 4s": {"electrons_per_atom": 0.6, "centre_eV": -13.99, "lower_mark_eV": -14.0, "upper_mark_eV": -14.0}, "As 4p": {"electrons_per_atom": 0.9, "centre_eV": -10.22, "lower_mark_eV": -10.3, "upper_mark_eV": -9.3}, "F 2p": {"electrons_per_atom": 5.5, "centre_eV": -6.6, "lower_mark_eV": -8.8, "upper_mark_eV": -4.2}}, "states_at_the_fermi_level_per_eV_per_atom": 0.37, "mean_states_per_eV_per_atom_in_ranges_from_the_fermi_level": {"−1.5 to 0 eV": 0.036, "−0.3 to 0 eV": 0.18, "0 to 0.3 eV": 0.19, "0 to 1.5 eV": 0.1}, "shares_at_the_fermi_level_percent": {"Cu 3d": 80, "F 2p": 14, "Tl 6p": 1, "the rest": 4}, "states_at_the_fermi_level_per_eV_per_atom_of_its_element": {"Tl 6s": 0.009, "Tl 6p": 0.05, "Cu 3d": 1.79, "As 4s": 0.006, "As 4p": 0.002, "F 2p": 0.077}}, "ground_state": {"method": "r²SCAN+U+rVV10", "program": "our DFT code", "energy_above_hull_meV_per_atom": 84, "magnetic_order": "ferromagnetic", "kind_of_order_is_decided_in_this_method": false}, "notes_on_the_results": {"notes": ["What a shell has below the lowest energy that is counted, as in the 2s bands of N, O and F, is left out, so its count can be short. That limit may run through a band here, so the marks and centres of As 4p may depend on it.", "Within 1.5 eV of the Fermi level the density of states, per eV and atom and averaged over about 0.1 eV, is highest (0.49) at the upper end of that range. Unaveraged, it is under 0.002, as in a gap or a very light band, from about −1.91 to −0.06 eV.", "The remaining notes are on the crystal's structure and ground state.", "The magnetic order is undecided, since the lowest states are too close to rank with confidence.", "The electrons with a U may settle in several states, and this is the lowest that a search found in this cell.", "The ground state's Fermi level lies less than 0.1 eV above a gap of about 1.9 eV, with 1 electron between them for every 18 atoms, and about 0.8 eV below a gap of about 0.5 eV, with 2 holes between them for every 18 atoms.", "The crystal comes out as a metal with its U, which suits insulators: a U favours moments, and an order of charges or orbitals that would open a gap can be missed."]}, "run_times": {"this_property": ["Our DFT code, r²SCAN+U+rVV10 single point with density of states (18 atoms, 6×6×6 k-mesh, 12×12×12 k-mesh for the density of states, spin-polarised): 91 s on 16 vCPUs (Intel Xeon)."]}}